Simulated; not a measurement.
{"formula": "V2Te3Se", "space_group": "Pm", "property": "band gap", "method": {"name": "HSE06, without phonons or spin–orbit coupling", "program": "dft", "known_error": "In our tests HSE06 left no gap in two magnets that are measured to have one of about 1 eV or more."}, "notes": ["The calculation keeps the crystal's symmetry, so it could miss a gap that needs orbitals or charges to order, or atoms to pair.", "The remaining notes are on the crystal's structure and ground state.", "Without a U, r²SCAN+rVV10 can turn an insulating sulfide or selenide with moments into a metal, as r²SCAN did GaV₄S₈ in our tests, though most such metals had no gap in HSE06 either.", "r²SCAN+rVV10 can give a metal moments that are too large, or that the real one lacks, and can choose the wrong order.", "r²SCAN's large moments on V made several metals' volumes over 5% too large in our tests."], "caution": "Some of these results are doubtful; see the notes after them.", "values": {"band_gap_eV": 0.0}, "structure": {"cell": {"a": 6.544, "b": 3.534, "c": 6.338, "beta": 90.62}, "sites": [["V", "1a", 0, 0, 0], ["V", "1b", 0.418, 0.5, 0.0116], ["Te", "1a", 0.2914, 0, 0.2983], ["Te", "1a", 0.6362, 0, 0.7754], ["Te", "1b", 0.7817, 0.5, 0.244], ["Se", "1b", 0.1281, 0.5, 0.7612]], "relaxed_in": "r²SCAN+rVV10", "starting_structure": "a calculated one from the Open Quantum Materials Database"}, "ground_state": {"method": "r²SCAN+rVV10", "program": "dft", "energy_above_hull_meV_per_atom": 80, "band_gap_eV": 0.0, "band_gap_with_spin_orbit_eV": 0.0, "magnetic_order": "antiferromagnetic", "kind_of_order_is_decided_in_this_method": false}, "notes_on_the_results": {"notes": ["HSE06's state is the lower of two that were found with the d or f orbitals filled differently, by 3 meV per atom.", "The remaining notes are on the crystal's structure and ground state.", "The magnetic order is undecided, since the lowest states are too close to rank with confidence."]}, "run_times": {"this_property": ["HSE06 single point with band energies (12 atoms, 56 k-points, bands at 10 k-points, spin-polarised): 2.7 min on 16 vCPUs (AMD EPYC).", "HSE06 single point with band energies (12 atoms, 56 k-points, bands at 10 k-points, spin-polarised): 1.7 min on 32 vCPUs (AMD EPYC).", "PBEsol+U single point, 8 runs (12 atoms, 8 k-points, spin-polarised): 7 to 11 s each on 4 vCPUs, summing to 74 s.", "PBEsol+U search for the lowest filling of the orbitals (12 atoms, 8 k-points, spin-polarised, light settings): 56 s on 4 vCPUs (Intel Xeon).", "Together these used 1.8 vCPU-hours."]}}